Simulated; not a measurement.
{"material": "amorphous Ge₂₉Ga₁₈Te₅₃", "family": "selector and phase-change alloys", "design": {"base": "Te", "second": "Ga", "second_percent": 18, "third": "Ge", "third_percent": 29, "fourth": null, "fourth_percent": 0}, "nominal_atomic_percent": {"Ga": 18.0, "Ge": 29.0, "Te": 53.0}, "method": "One cell of this glass, which learned potentials quenched from the melt and DFT then relaxed. One cell's values scatter about the glass's. The melts were cooled under a load, which was chosen to bring six trial glasses near their measured densities. So fast a quench leaves more disorder than a real glass has, and the composition may really crystallise or unmix. VASP then calculated the cells in r²SCAN+rVV10 at one k-point, without spin. A cell counts as relaxed if no force is over 0.15 eV/Å. A learned potential proposes how the ions follow a strain or a field, and directions in which it slides are pinned. That can leave one cell's modulus a fifth too high. The moduli are Voigt's averages, an upper bound. Neighbours are counted within 0.4 Å of the sum of their covalent radii but not across four-membered rings, and their means are over the atoms. The mean bond length averages each kind of bond's median. The formation energy is from the elements' crystals and molecules, whose runs had their own cutoff and k-meshes, with no correction. The electrons' responses are plain r²SCAN's. The spectrum is of independent electrons on a finer mesh, with the empty bands raised by HSE06's shift. Tauc's line is fitted where α is 100,000 to 400,000 per cm. The index is at 1550 nm, from that spectrum alone. The index leaves out the defects' absorption, below the Tauc gap or under 0.25 eV in r²SCAN. A nearly gapless cell's index can be a fifth from the others'.", "check_against_measurements": {"summary": "Against measurements on chalcogenide films and glasses, this method's mean error, and its root-mean-square error in a change, were: density 3% low and 4% (32 cases, and 1 with no value); Young's modulus 14% low and 20% (32 cases); index 7% high and 11% (18 cases); dielectric constant κ 4% high and 24% (8 cases, and 2 with no value); Tauc gap 22% low and 29% (27 cases). Over amorphous materials of all sorts, they were 1% high and 2% for 50 bond lengths, and 1% high and 13% for 53 coordination numbers. Between like materials the Tauc gap did no better than predicting no change. There were too few cases to judge dielectric constant κ. No formation energy or thermal conductivity was compared.", "properties": {"density": {"bar": "met", "least_change_taken_as_resolved": "10%"}, "Young's modulus": {"bar": "missed, with an error in a change of 20%, against a bar of 13% and 44% for predicting no change", "least_change_taken_as_resolved": "22%"}, "refractive index": {"bar": "missed, with an error in a change of 11%, against a bar of 3.5% and 22% for predicting no change", "least_change_taken_as_resolved": "13%"}, "mean bond length": {"bar": "missed, with an error in a change of 2.7% among films, against a bar of 2% and 22% for predicting no change", "least_change_taken_as_resolved": "4%"}, "mean coordination number": {"bar": "missed, with an error in a change of 13% (15% among films), against a bar of 10% and 69% for predicting no change", "least_change_taken_as_resolved": "17%"}}, "failed": {"Tauc gap, between like materials": "an error in a change of 29%, against a bar of 9% and 24% for predicting no change"}}, "atoms_in_the_cell": {"Ga": 18, "Ge": 29, "Te": 53}, "density_g_per_cm3": 5.441, "youngs_modulus_gpa": 32.737, "mean_coordination": 3.1, "mean_bond_length_angstrom": 2.677, "formation_energy_ev_per_atom": -0.092, "static_dielectric_constant": 21.196, "refractive_index": 4.061, "tauc_gap_ev": 0.752, "bulk_modulus_gpa": 24.305, "shear_modulus_gpa": 12.833, "electronic_dielectric_constant": 13.435, "hse06_gap_between_levels_at_gamma_ev": 0.936, "failures": [], "structure_from_the_learned_potential": {"cubic_cell_side_angstrom": 14.572, "positions_angstrom": {"Ga": [[11.197, 2.52, 13.448], [8.223, 1.97, 1.449], [2.121, 12.516, 8.803], [0.019, 0.9, 3.608], [4.699, 10.273, 10.697], [9.764, 6.369, 10.014], [1.272, 8.753, 3.158], [0.961, 1.911, 7.027], [8.62, 2.745, 5.801], [3.474, 10.681, 1.572], [11.968, 0.979, 7.175], [6.457, 10.631, 7.313], [5.013, 2.112, 6.592], [2.749, 6.369, 10.315], [13.623, 11.503, 4.858], [12.205, 6.427, 12.707], [4.43, 7.961, 3.345], [8.33, 9.692, 4.082]], "Ge": [[11.29, 9.831, 13.85], [4.011, 1.447, 0.515], [3.905, 14.039, 9.638], [5.159, 2.086, 4.13], [4.275, 3.903, 1.189], [6.922, 3.168, 12.663], [0.82, 13.997, 7.234], [0.585, 3.274, 13.952], [7.076, 12.757, 2.281], [12.174, 12.577, 11.245], [12.74, 10.032, 8.322], [0.483, 9.142, 11.357], [7.616, 9.257, 0.465], [7.637, 14.415, 9.255], [9.672, 13.289, 13.861], [14.148, 4.449, 3.302], [10.596, 9.496, 5.063], [2.934, 2.62, 12.386], [4.394, 7.476, 7.301], [10.872, 4.637, 2.501], [8.91, 8.477, 8.929], [13.991, 8.119, 9.394], [12.305, 8.396, 3.593], [3.987, 1.865, 10.272], [12.627, 3.711, 5.254], [8.264, 11.337, 11.367], [9.345, 3.862, 12.476], [2.005, 14.495, 14.443], [5.668, 4.447, 3.311]], "Te": [[6.705, 4.081, 6.804], [4.14, 0.056, 2.772], [11.148, 8.11, 7.208], [10.746, 10.027, 11.167], [5.153, 6.119, 9.462], [3.049, 3.134, 8.103], [1.251, 4.449, 11.347], [7.001, 7.821, 2.779], [8.454, 11.729, 8.674], [14.415, 6.915, 4.548], [12.255, 12.368, 13.984], [1.32, 0.451, 11.96], [1.36, 6.911, 8.154], [14.364, 0.918, 1.02], [7.677, 1.119, 3.885], [10.22, 4.776, 5.354], [5.495, 14.208, 7.453], [9.664, 3.728, 9.89], [6.896, 9.003, 11.276], [10.886, 7.25, 1.79], [9.372, 0.632, 7.202], [12.485, 1.146, 11.619], [11.129, 12.029, 5.157], [0.22, 10.016, 6.585], [6.965, 11.754, 4.91], [13.77, 10.288, 2.436], [3.291, 10.206, 4.244], [1.813, 4.835, 1.172], [0.586, 11.715, 10.949], [2.958, 8.54, 11.952], [1.498, 2.857, 4.555], [1.005, 13.278, 4.663], [2.884, 8.124, 1.124], [13.059, 13.512, 8.232], [9.923, 14.532, 11.405], [12.567, 6.034, 10.146], [12.062, 1.201, 4.466], [9.499, 6.509, 12.78], [5.722, 11.273, 0.43], [12.713, 4.472, 14.43], [13.709, 8.476, 13.59], [6.483, 2.636, 10.127], [7.14, 8.111, 6.82], [9.251, 10.992, 1.826], [3.723, 5.872, 4.718], [5.154, 12.757, 11.525], [10.531, 0.861, 0.848], [5.19, 4.961, 13.488], [1.528, 11.956, 0.447], [6.552, 0.956, 14.138], [8.444, 4.51, 1.322], [13.311, 3.181, 7.823], [3.894, 10.416, 8.173]]}}, "structure_relaxed_by_dft": {"cubic_cell_side_angstrom": 14.565, "positions_angstrom": {"Ga": [[11.18, 2.467, 13.478], [8.122, 1.949, 1.449], [2.118, 12.547, 8.801], [14.524, 0.899, 3.574], [4.758, 10.39, 10.765], [9.835, 6.359, 9.99], [1.334, 8.86, 3.121], [0.896, 1.934, 7.04], [8.537, 2.741, 5.718], [3.65, 10.717, 1.554], [11.956, 0.984, 7.093], [6.466, 10.744, 7.372], [4.906, 2.14, 6.613], [2.804, 6.414, 10.368], [13.622, 11.44, 4.891], [12.2, 6.387, 12.742], [4.436, 7.983, 3.417], [8.105, 9.277, 4.706]], "Ge": [[11.178, 9.804, 13.763], [3.937, 1.52, 0.559], [3.85, 14.094, 9.707], [5.0, 2.145, 4.148], [4.269, 3.981, 1.207], [6.913, 3.157, 12.632], [0.85, 14.003, 7.176], [0.498, 3.222, 13.91], [7.552, 12.593, 2.145], [12.252, 12.632, 11.153], [12.757, 9.999, 8.22], [0.473, 9.157, 11.372], [7.744, 9.061, 0.518], [7.688, 14.495, 9.197], [9.562, 13.248, 13.748], [14.206, 4.5, 3.17], [10.588, 9.35, 5.016], [2.927, 2.705, 12.439], [4.176, 7.565, 7.242], [10.755, 4.544, 2.498], [9.167, 8.551, 8.897], [14.006, 8.109, 9.388], [12.342, 8.324, 3.542], [3.961, 1.923, 10.315], [12.609, 3.813, 5.226], [8.37, 11.343, 11.411], [9.359, 3.774, 12.384], [2.019, 14.479, 14.408], [5.606, 4.511, 3.377]], "Te": [[6.664, 4.077, 6.819], [3.994, 0.13, 2.788], [11.285, 7.956, 7.136], [10.824, 10.036, 11.045], [5.135, 6.145, 9.33], [2.961, 3.182, 8.136], [1.248, 4.526, 11.38], [7.004, 7.731, 2.87], [8.49, 11.825, 8.694], [14.523, 6.948, 4.491], [12.168, 12.336, 13.905], [1.288, 0.515, 11.957], [1.378, 6.806, 8.189], [14.336, 0.876, 0.98], [7.513, 1.109, 3.873], [10.122, 4.799, 5.305], [5.418, 14.239, 7.475], [9.682, 3.735, 9.782], [6.926, 9.044, 11.288], [10.903, 7.155, 1.752], [9.377, 0.608, 7.055], [12.53, 1.05, 11.693], [11.113, 11.883, 5.299], [0.353, 10.029, 6.613], [7.059, 11.664, 4.896], [13.747, 10.287, 2.416], [3.379, 10.313, 4.23], [1.762, 4.844, 1.143], [0.613, 11.762, 11.011], [2.973, 8.604, 11.96], [1.425, 2.851, 4.538], [0.956, 13.256, 4.581], [2.979, 8.145, 1.144], [13.067, 13.526, 8.179], [9.856, 0.062, 11.342], [12.634, 5.997, 10.196], [12.002, 1.283, 4.396], [9.492, 6.416, 12.747], [5.942, 11.207, 0.403], [12.662, 4.445, 14.506], [13.67, 8.46, 13.601], [6.452, 2.679, 10.116], [7.112, 8.137, 6.962], [9.454, 10.743, 1.825], [3.641, 5.92, 4.815], [5.134, 12.859, 11.615], [10.419, 0.8, 0.854], [5.063, 4.892, 13.377], [1.683, 11.912, 0.336], [6.45, 0.955, 14.146], [8.326, 4.503, 1.306], [13.212, 3.19, 7.825], [3.885, 10.496, 8.259]]}}, "run_times": ["melt and quench on a learned NEP in LAMMPS, and an anneal on PET-MAD-S 1.6, 6 runs (100 atoms): 785 to 1,007 s each on 4 vCPUs (AMD EPYC, Intel Xeon).", "r²SCAN+rVV10 relaxation in VASP, 6 runs (100 atoms): 436 to 1,224 s each on 16 vCPUs (AMD EPYC, Intel Xeon).", "r²SCAN response to a field in VASP, 4 runs (100 atoms): 2,347 to 3,104 s each on 16 vCPUs (AMD EPYC, Intel Xeon).", "r²SCAN+rVV10 force constants in VASP, 4 runs (100 atoms): 535 to 717 s each on 16 vCPUs (Intel Xeon).", "r²SCAN+rVV10 elastic constants in VASP, 6 runs (100 atoms): 504 to 1,364 s each on 16 vCPUs (AMD EPYC, Intel Xeon).", "HSE06 levels in VASP, 4 runs (100 atoms): 211 to 276 s each on 16 vCPUs (AMD EPYC, Intel Xeon).", "r²SCAN optical spectrum in VASP, 4 runs (100 atoms): 398 to 516 s each on 16 vCPUs (AMD EPYC, Intel Xeon)."]}